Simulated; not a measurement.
{"formula": "LaMg3Ir2", "space_group": "C2/m", "property": "Mössbauer parameters", "of": {"nucleus": "193Ir"}, "method": {"name": "r²SCAN", "program": "dft", "known_error": "These runs use's own PAW data, which differ from the ground state's."}, "notes": ["Spin–orbit coupling is left out, which can move the gradients at and beside Ir. In our tests it moved some heavy elements' by next to nothing, and Bi's in Bi₂Se₃ by over half."], "values": {"sites": {"Ir1": {"isomer_shift_mm_per_s": 1.73, "quadrupole_splitting_mm_per_s": -2.72, "Vzz_1e21_V_per_m2": -16.1, "asymmetry": 0.79, "Vzz_axis": "towards a neighbouring Mg"}, "Ir2": {"isomer_shift_mm_per_s": 1.98, "quadrupole_splitting_mm_per_s": -2.6, "Vzz_1e21_V_per_m2": -16.8, "asymmetry": 0.16, "Vzz_axis": "at 13° to its shortest bond (to Ir)"}}, "mean_isomer_shift_mm_per_s": 1.85}, "structure": {"cell": {"a": 16.422, "b": 4.163, "c": 8.473, "beta": 120.64}, "sites": [["La", "4i", 0.1458, 0, 0.2196], ["Mg", "4i", 0.0415, 0, 0.7115], ["Mg", "4i", 0.3193, 0, 0.0907], ["Mg", "4i", 0.3912, 0, 0.4895], ["Ir", "4i", 0.2066, 0, 0.7222], ["Ir", "4i", 0.496, 0, 0.1436]], "relaxed_in": "r²SCAN", "starting_structure": "a calculated one from the Alexandria database"}, "ground_state": {"method": "r²SCAN", "program": "dft", "energy_above_hull_meV_per_atom": 62, "magnetic_order": "none"}, "notes_on_the_results": {"notes": ["The parameters are for atoms at rest. Velocities are for the γ ray of 73 keV. The splitting has the sign of eQVzz, for the ground level's tabulated quadrupole moment Q of +751 mb (Stone, IAEA, INDC(NDS)-0833, 2021). A site's number counts its element's sites in the structure's order.", "By Löwdin's projections in the DFT code, Ir1's d orbitals hold 8.66 electrons, and dxy + dx²−y² − (dxz + dyz)/2 − dz² is −0.03, with z along the axis of Vzz; Ir2's d orbitals hold 8.45 electrons, and dxy + dx²−y² − (dxz + dyz)/2 − dz² is +0.17, with z along the axis of Vzz. These counts move charge from anions to cations, so they compare only between sites with like neighbours, and to about 0.03 electron. A positive imbalance makes Vzz more positive, but uneven p orbitals, which aren't counted, often outweigh it.", "The isomer shift is against Ir metal, from the density at the nucleus by a straight line that is fitted to the measured shifts of 7 sites. So few sites make the known error itself unsure, and five of them are complex ions, which we calculated in salts of our own choice."]}, "run_times": {"this_property": ["r²SCAN single point with electric field gradients (12 atoms, 864 k-points): 31 s on 16 vCPUs (Intel Xeon).", "r²SCAN single point with electric field gradients on a coarser k-mesh as a check (12 atoms, 384 k-points): 77 s on 4 vCPUs (Intel Xeon).", "r²SCAN single point (12 atoms, 384 k-points): 13 s on 16 vCPUs (AMD EPYC).", "Together these used 17 vCPU-minutes."]}}